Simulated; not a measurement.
{"material": "amorphous SiO₂/largely crystalline HfO₂ with an oxide layer of Ac, at 3.6×10¹⁴ cations/cm²", "family": "thinner and thicker dipole layers between amorphous silica and largely crystalline hafnia", "design": {"dopant": "Ac", "codopant": null, "share": 50, "cations": 4}, "added_cations_1e14_per_cm2": {"Ac": 3.63}, "method": "Learned potentials made this structure. NEP89 quenched the two films, and PET-MAD relaxed them, and then, with every mass set to 25 u, melted the middle of the stack at 5000 K, held it at 3200 K for 4.5 ps, cooled it to 1400 K in 9 ps and then to 100 K, and relaxed it. r²SCAN at 500 eV (PAW, Γ point, dipole correction) then relaxed it for up to 12 steps, towards 0.12 eV/Å. Atoms tagged 0 stayed where the potentials put them, and those tagged 2 moved as one body. The undoped stacks' and crystalline oxides' values were calculated beforehand in the DFT code, with the same PAW files. A threshold shift is the vacuum step of a blank, which is the same stack with a layer of HfO₂, less this stack's. The blank's layer has as many cations as this one. What HSE06 adds to the blank is taken from a blank with eight. No cell was tested for whether bonds still join the silica to the hafnia.", "check_against_measurements": "At this dose the method failed its check. With La, Al and Y, mean shifts from the blank were 0.165 V off, where predicting no shift gives 0.166, though the three came out in the measured order. From the stack with no layer, which wasn't the check's zero, they were 0.05 V off. The measured values were interpolated or scaled from other doses, and the other elements and quantities are unchecked at this one. No measured shift was compared for Ac.", "limits": "There is no silicon channel, gate metal or fixed charge, and the layer was put at the interface by hand. The potentials have no explicit long-range electrostatics. PET-MAD's energies favour large dipoles more than r²SCAN's do, so it probably exaggerates differences between layers. The slab's free faces can set its gap. The melt's height is fixed by an assumed volume for each oxide, which the added thickness mostly repeats.", "note": "This is one small glass. Its step scatters from glass to glass by 0.6 to 1.2 V, depending on the layer, so only the mean of many is a prediction. A state's shares are as the DFT code divides it among the atoms, and another division would give other shares.", "zero_of_the_shifts": "The blank only adds HfO₂ to HfO₂, which should shift nothing, yet its vacuum step lies 0.21 ± 0.05 V from that of the stack with no layer, for an unknown cause. So the zero of these shifts is unsure by about that much, and those from the blank were mostly more negative than the measured ones.", "threshold_shift_of_all_cells_V": {"mean": -0.321, "standard_error": 0.074, "cells": 128, "mean_from_the_stack_with_no_layer": -0.108}, "r2SCAN": {"vacuum_step_hafnia_less_silica_eV": -1.329, "slab_gap_eV": 4.245, "highest_filled_state_shares": {"O": 0.88, "Si": 0.02, "Hf": 0.03, "Ac": 0.07}, "lowest_empty_state_shares": {"O": 0.4, "Si": 0.0, "Hf": 0.6, "Ac": 0.0}, "threshold_shift_V": 0.637, "largest_force_left_eV_per_angstrom": 0.114, "dopants": {"Ac": {"effective_coordination_number": 5.92, "oxygen_bond_angstrom": 2.537, "share_of_its_oxygens_on_Si": 0.5, "share_of_its_oxygens_on_Hf": 0.55}}, "Si_O_Si_bridges": 44, "oxygens_on_one_Si": 8, "O_O_bonds": 0}, "structure_from_the_learned_potentials": {"cell_angstrom": [10.5, 10.5, 28.0], "elements": "O Si O O Si O O O O O O O Si Si O O Si Si O O Si O O O O O O Si Si O Si Si O Si Si Si O Si O O O Si Si O O O O O Si Si O O Si Si O O O O O O Si O O O O Si O O O O Si O O O O Hf O O Hf O O O O O O O Hf O O O O O O Hf O O O O Hf O O O Hf Hf O O Hf Hf O O O O O O O O Hf O Hf O Hf Hf O Hf O Hf O Hf O Hf Hf O Hf O O Hf O Hf Hf O O Hf O Hf O Ac Ac O O O O Ac Ac O", "tags": "1110101000100111000001001001111110110001010111110001001000010100101100101222221122111122212121221122121111222111111212221222212121112121222112111111111111", "positions_angstrom": [[3.5, 5.668, 10.35], [2.273, 6.457, 11.013], [8.469, 2.313, 12.341], [10.174, 3.996, 5.296], [4.915, 2.308, 11.285], [6.128, 1.006, 5.773], [5.673, 1.273, 10.306], [4.032, 7.667, 8.397], [0.287, 7.834, 7.611], [8.171, 8.088, 7.961], [3.603, 1.664, 11.901], [9.475, 1.37, 5.687], [5.433, 10.312, 6.668], [3.534, 4.233, 9.599], [9.909, 8.704, 9.976], [7.585, 10.452, 11.79], [9.619, 8.668, 8.361], [2.504, 10.096, 6.929], [2.319, 4.42, 5.674], [2.261, 8.677, 6.127], [0.765, 8.012, 6.067], [6.848, 6.858, 10.042], [1.303, 0.606, 6.556], [10.314, 9.224, 5.456], [5.976, 5.583, 12.361], [5.412, 8.695, 6.35], [7.575, 3.194, 5.597], [0.965, 3.804, 10.868], [2.979, 8.935, 12.04], [4.814, 3.56, 10.251], [7.117, 6.531, 11.628], [7.914, 9.21, 12.745], [10.18, 3.97, 9.874], [4.936, 7.294, 7.093], [5.93, 4.354, 13.436], [8.524, 1.193, 11.205], [6.409, 2.52, 7.9], [6.594, 1.3, 8.961], [6.242, 6.45, 7.54], [2.225, 3.38, 9.98], [8.523, 5.543, 8.519], [10.45, 9.551, 11.256], [10.264, 0.127, 6.34], [8.064, 1.407, 9.652], [0.801, 3.001, 12.219], [4.788, 4.401, 14.607], [6.987, 7.97, 12.417], [8.564, 5.96, 11.85], [9.132, 2.937, 6.004], [0.816, 5.0, 5.928], [6.099, 10.469, 8.151], [1.892, 7.577, 9.895], [6.217, 2.586, 6.275], [9.75, 4.507, 8.393], [1.123, 5.407, 11.399], [9.269, 3.171, 7.608], [0.504, 5.069, 7.526], [4.152, 6.164, 6.216], [0.719, 6.55, 5.363], [3.855, 9.032, 10.681], [3.755, 4.588, 6.447], [7.346, 4.131, 14.196], [2.544, 9.824, 8.521], [3.454, 4.271, 8.01], [9.611, 8.971, 12.609], [7.463, 6.754, 8.533], [5.726, 2.921, 12.602], [3.614, 9.496, 13.373], [3.888, 0.28, 6.527], [4.923, 3.544, 5.948], [3.091, 8.544, 9.33], [9.679, 10.195, 7.803], [1.358, 0.41, 18.181], [2.547, 2.503, 20.684], [10.321, 2.495, 20.879], [3.951, 7.744, 21.174], [2.579, 0.746, 22.635], [7.831, 0.746, 22.636], [9.901, 4.28, 17.176], [0.624, 2.794, 17.907], [10.315, 5.991, 20.883], [7.825, 4.245, 22.65], [10.455, 4.131, 15.359], [0.685, 5.688, 18.016], [6.023, 2.678, 16.832], [3.363, 4.211, 18.85], [9.198, 4.242, 21.175], [2.575, 4.243, 22.645], [0.14, 0.74, 22.694], [0.124, 7.628, 15.383], [2.538, 5.989, 20.687], [3.792, 9.628, 16.824], [7.788, 5.989, 20.689], [10.19, 7.44, 17.378], [7.798, 2.505, 20.689], [10.321, 9.489, 20.876], [6.137, 4.276, 18.769], [3.7, 7.71, 19.102], [1.288, 2.494, 22.267], [7.828, 7.742, 22.64], [1.632, 8.039, 17.66], [5.386, 7.749, 22.704], [7.252, 5.982, 18.466], [10.087, 1.034, 17.39], [6.154, 5.861, 16.775], [3.361, 2.307, 16.753], [3.951, 4.246, 21.174], [6.54, 2.497, 22.272], [5.067, 9.494, 20.883], [8.632, 2.565, 17.022], [8.956, 0.76, 19.032], [9.319, 9.422, 16.988], [9.164, 7.842, 19.072], [3.345, 5.873, 16.682], [1.392, 9.928, 14.744], [0.136, 7.743, 22.699], [4.9, 4.47, 16.668], [5.391, 0.746, 22.697], [9.203, 7.74, 21.172], [5.384, 4.245, 22.703], [7.756, 9.413, 18.606], [3.957, 0.747, 21.171], [2.576, 7.742, 22.642], [6.535, 5.994, 22.275], [5.072, 2.498, 20.882], [7.31, 2.657, 18.569], [5.064, 5.997, 20.888], [2.773, 9.47, 18.551], [2.545, 9.493, 20.686], [2.588, 6.106, 18.496], [9.979, 9.473, 14.863], [8.719, 4.211, 19.004], [1.287, 9.49, 22.267], [9.794, 0.929, 15.393], [7.797, 9.493, 20.687], [2.452, 2.358, 18.536], [0.133, 4.241, 22.701], [9.208, 0.742, 21.169], [6.538, 9.494, 22.269], [3.822, 0.799, 18.988], [2.678, 7.314, 12.362], [1.284, 5.989, 22.271], [6.591, 7.888, 18.547], [4.87, 0.907, 16.917], [1.494, 9.564, 11.716], [7.398, 1.738, 14.659], [2.816, 1.34, 13.981], [7.935, 9.664, 14.294], [6.567, 0.491, 18.033], [5.099, 0.884, 14.98], [8.773, 6.026, 17.05], [9.603, 4.441, 13.237], [2.782, 7.984, 15.235], [10.037, 0.588, 11.089]]}, "structure_after_r2SCAN": {"cell_angstrom": [10.5, 10.5, 28.0], "elements": "O Si O O Si O O O O O O O Si Si O O Si Si O O Si O O O O O O Si Si O Si Si O Si Si Si O Si O O O Si Si O O O O O Si Si O O Si Si O O O O O O Si O O O O Si O O O O Si O O O O Hf O O Hf O O O O O O O Hf O O O O O O Hf O O O O Hf O O O Hf Hf O O Hf Hf O O O O O O O O Hf O Hf O Hf Hf O Hf O Hf O Hf O Hf Hf O Hf O O Hf O Hf Hf O O Hf O Hf O Ac Ac O O O O Ac Ac O", "tags": "1110101000100111000001001001111110110001010111110001001000010100101100101222221122111122212121221122121111222111111212221222212121112121222112111111111111", "positions_angstrom": [[3.46, 5.663, 10.377], [2.219, 6.463, 10.997], [8.374, 2.391, 12.244], [10.174, 3.996, 5.296], [4.849, 2.306, 11.233], [6.128, 1.006, 5.773], [5.683, 1.287, 10.3], [4.032, 7.667, 8.397], [0.287, 7.834, 7.611], [8.171, 8.088, 7.961], [3.513, 1.645, 11.751], [9.475, 1.37, 5.687], [5.433, 10.312, 6.668], [3.5, 4.246, 9.595], [9.856, 8.701, 9.972], [7.503, 10.526, 11.705], [9.619, 8.668, 8.361], [2.504, 10.096, 6.929], [2.319, 4.42, 5.674], [2.261, 8.677, 6.127], [0.765, 8.012, 6.067], [6.783, 6.88, 9.994], [1.303, 0.606, 6.556], [10.314, 9.224, 5.456], [5.852, 5.64, 12.264], [5.412, 8.695, 6.35], [7.575, 3.194, 5.597], [0.939, 3.807, 10.864], [2.889, 8.969, 12.013], [4.787, 3.555, 10.196], [6.992, 6.616, 11.588], [7.738, 9.266, 12.655], [10.14, 3.977, 9.887], [4.936, 7.294, 7.093], [5.774, 4.432, 13.353], [8.478, 1.242, 11.152], [6.409, 2.52, 7.9], [6.594, 1.3, 8.961], [6.242, 6.45, 7.54], [2.174, 3.404, 9.948], [8.523, 5.543, 8.519], [10.348, 9.568, 11.249], [10.264, 0.127, 6.34], [8.078, 1.428, 9.587], [0.794, 3.002, 12.223], [4.576, 4.501, 14.456], [6.761, 8.073, 12.306], [8.472, 6.162, 11.866], [9.132, 2.937, 6.004], [0.816, 5.0, 5.928], [6.099, 10.469, 8.151], [1.864, 7.554, 9.845], [6.217, 2.586, 6.275], [9.75, 4.507, 8.393], [1.076, 5.408, 11.393], [9.269, 3.171, 7.608], [0.504, 5.069, 7.526], [4.152, 6.164, 6.216], [0.719, 6.55, 5.363], [3.803, 9.028, 10.682], [3.755, 4.588, 6.447], [7.175, 4.21, 14.132], [2.544, 9.824, 8.521], [3.454, 4.271, 8.01], [9.441, 9.014, 12.562], [7.463, 6.754, 8.533], [5.597, 2.964, 12.561], [3.446, 9.559, 13.355], [3.888, 0.28, 6.527], [4.923, 3.544, 5.948], [3.071, 8.533, 9.321], [9.679, 10.195, 7.803], [0.977, 0.517, 18.018], [2.057, 2.616, 20.523], [9.832, 2.608, 20.717], [3.462, 7.858, 21.013], [2.09, 0.86, 22.474], [7.341, 0.86, 22.474], [9.548, 4.397, 17.018], [0.227, 2.904, 17.804], [9.825, 6.105, 20.722], [7.335, 4.359, 22.488], [10.327, 4.345, 15.295], [0.283, 5.797, 17.928], [5.661, 2.78, 16.684], [2.952, 4.314, 18.766], [8.708, 4.355, 21.013], [2.086, 4.357, 22.483], [-0.349, 0.853, 22.532], [-0.19, 7.726, 15.298], [2.049, 6.102, 20.526], [3.42, 9.741, 16.687], [7.299, 6.103, 20.527], [9.817, 7.538, 17.252], [7.308, 2.619, 20.527], [9.832, 9.603, 20.714], [5.741, 4.439, 18.533], [3.295, 7.817, 18.961], [0.799, 2.608, 22.105], [7.338, 7.856, 22.478], [1.254, 8.124, 17.549], [4.897, 7.863, 22.543], [6.884, 6.147, 18.258], [9.712, 1.157, 17.282], [5.821, 6.033, 16.56], [2.99, 2.437, 16.591], [3.462, 4.359, 21.012], [6.05, 2.611, 22.11], [4.578, 9.607, 20.721], [8.271, 2.694, 16.845], [8.521, 0.898, 18.892], [8.976, 9.531, 16.896], [8.686, 7.89, 18.917], [3.001, 5.934, 16.572], [1.101, 9.999, 14.543], [-0.353, 7.856, 22.538], [4.598, 4.604, 16.515], [4.901, 0.859, 22.535], [8.713, 7.854, 21.01], [4.894, 4.359, 22.542], [7.359, 9.531, 18.425], [3.467, 0.861, 21.009], [2.086, 7.856, 22.48], [6.045, 6.108, 22.113], [4.583, 2.612, 20.72], [6.927, 2.788, 18.376], [4.575, 6.111, 20.726], [2.394, 9.581, 18.381], [2.056, 9.606, 20.524], [2.19, 6.206, 18.35], [9.718, 9.571, 14.783], [8.303, 4.334, 18.854], [0.798, 9.603, 22.105], [9.523, 1.029, 15.298], [7.308, 9.606, 20.526], [2.071, 2.477, 18.36], [-0.356, 4.355, 22.539], [8.718, 0.855, 21.008], [6.048, 9.608, 22.107], [3.414, 0.92, 18.849], [2.582, 7.342, 12.338], [0.794, 6.103, 22.109], [6.167, 8.039, 18.326], [4.492, 1.022, 16.748], [1.398, 9.561, 11.653], [7.1, 1.772, 14.519], [2.475, 1.451, 13.776], [7.692, 9.714, 14.198], [6.182, 0.598, 17.858], [4.806, 0.976, 14.859], [8.416, 6.131, 16.864], [9.446, 4.5, 13.141], [2.478, 8.033, 15.109], [9.984, 0.617, 11.086]]}, "run_times": ["melt and quench of 2 cells with the learned potential PET-MAD, 64 runs (154 atoms): 1,925 to 4,629 s each on 4 vCPUs (AMD EPYC, Intel Xeon).", "r²SCAN relaxation, 128 runs (154 atoms): 229 to 1,231 s each on 16 vCPUs (AMD EPYC, Intel Xeon).", "HSE06 single point, 4 runs (154 atoms): 626 to 1,275 s each on 16 vCPUs (AMD EPYC)."]}